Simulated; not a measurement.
{"formula": "MnCr2O4", "space_group": "Pnma", "property": "refractive index and optical absorption", "method": {"name": "r²SCAN+U by independent particles, moved to HSE06's gap, without excitons, local fields, phonons or spin–orbit coupling", "program": "dft", "known_error": "We have no test on magnets, and in our tests on 54 other crystals with direct gaps over 1.2 eV, it missed the refractive index measured below the gap by 3% on average."}, "notes": ["In a magnet one shift for all transitions is crude, and those within an ion's own shell, which colour many such crystals, are missing. Its magnetic order, with its orbitals, has less symmetry than the given structure, and so adds to any difference between polarisations. Domains, or warmth, would average that part out.", "The onsets share the error of HSE06's gap. In our tests on 44 magnetic insulators of 3d metals, HSE06 missed the measured gap, mostly an edge of absorption, by 0.7 eV on average, and was usually too wide.", "The remaining notes are on the crystal's structure and ground state.", "In our tests on oxides, the gap in r²SCAN with a U missed measured ones by 0.5 eV on average, and was about as often too wide as too narrow.", "r²SCAN+U can choose the wrong magnetic order, or give one to a crystal that really has none."], "caution": "Some of these results are doubtful; see the notes after them.", "values": {"refractive_index_at_long_wavelengths": 2.2, "electronic_permittivity": 4.84, "refractive_index_at_589_nm": 2.26, "refractive_index_at_589_nm_by_polarisation": {"along a": 2.23, "along b": 2.29, "along c": 2.26}, "birefringence_at_long_wavelengths": 0.058, "birefringence_at_589_nm": 0.065, "abbe_number": 28, "onset_of_direct_absorption_at_1_per_μm_eV": 4.54, "onset_above_band_gap_eV": 0.14, "onset_of_direct_absorption_at_10_per_μm_eV": 4.81, "direct_absorption_at_589_nm_per_μm": 0, "efficiency_of_an_ideal_solar_cell_0.5_μm_thick_by_direct_absorption_percent": 0.0}, "structure": {"cell": {"a": 8.993, "b": 2.902, "c": 10.441}, "sites": [["Mn", "4c", 0.2422, 0.25, 0.1583], ["Cr", "4c", 0.0552, 0.25, 0.3832], ["Cr", "4c", 0.0903, 0.25, 0.9008], ["O", "4c", 0.0903, 0.25, 0.5712], ["O", "4c", 0.3014, 0.25, 0.8308], ["O", "4c", 0.3818, 0.25, 0.5345], ["O", "4c", 0.4582, 0.25, 0.2843]], "relaxed_in": "r²SCAN+U (U = 1.7 eV on Mn and 1 eV on Cr)", "starting_structure": "a calculated one from the Open Quantum Materials Database"}, "ground_state": {"method": "r²SCAN+U", "program": "dft", "energy_above_hull_meV_per_atom": 75, "magnetic_order": "antiferromagnetic"}, "notes_on_the_results": {"notes": ["Every transition is moved up by 1.41 eV, which makes the least direct gap 4.45 eV, as in HSE06. The band gap in HSE06 is 4.39 eV, and without phonons nothing is absorbed between the two.", "The transition across r²SCAN+U's least direct gap is weak: its Kane energy 2|p|²/m is 0.03 eV, as a mean over polarisations (0.00 along a, 0.03 along b and 0.06 along c). The first transition at that point whose mean Kane energy is 1 eV or more lies 1.65 eV higher.", "Some polarisation reaches 1 per μm at 4.49 eV, and at 4.59 eV all of them do, a spread of 0.10 eV. By axis, it is first reached at 4.54 eV along a, 4.50 eV along b and 4.59 eV along c.", "Up to 11 eV, the mean ε₂, smoothed by 0.1 eV, has a peak of 6.4 at 7.6 eV.", "The order of its spins splits polarisations that the given structure makes alike, so the spread of the onsets is unsure, and the birefringence may owe something to that order.", "The remaining notes are on the crystal's structure and ground state.", "The crystal lies 75 meV per atom above another structure of this formula, a measured one (COD 9012051) in space group Fd-3m."]}, "run_times": {"this_property": ["HSE06 single point with band energies (56 atoms, 16 k-points, bands at 6 k-points, spin-polarised): 2.7 min on 32 vCPUs (Intel Xeon).", "r²SCAN+U single point with independent-particle optics (56 atoms, 84 k-points, 522 bands, k·p interpolation between the k-points, spin-polarised): 12 min on 16 vCPUs (Intel Xeon).", "r²SCAN+U single point with independent-particle optics (56 atoms, 84 k-points, 1 k-point for the optics, 198 empty bands, spin-polarised): 8.7 min on 16 vCPUs (Intel Xeon).", "Together these used 7.1 vCPU-hours."]}}